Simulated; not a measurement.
{"formula": "MnPt3", "space_group": "Cmmm", "property": "magnetic moments under pressure", "method": {"name": "r²SCAN, from cells of slightly less and more volume with the shape and atoms relaxed, at 0 K", "program": "dft", "known_error": "In our tests of r²SCAN on three strongly magnetic metals, the net moment's fall with pressure was within 12% of the measured one in two of them, but three times too small in YFe₂, and in 29 crystals whose d ln m/d ln V was 1 or more, another meta-GGA found no magnetic order in half, and typically differed by a factor of two in the rest."}, "notes": ["The values leave out spin–orbit coupling.", "The remaining notes are on the crystal's structure and ground state.", "A non-collinear magnetic order, of which none was calculated, may be lower.", "r²SCAN can give a metal moments that are too large, or that the real one lacks, and can choose the wrong order."], "structure": {"cell": {"a": 5.554, "b": 7.694, "c": 2.818}, "sites": [["Mn", "2a", 0, 0, 0], ["Pt", "2b", 0.5, 0, 0], ["Pt", "4f", 0.25, 0.25, 0.5]], "relaxed_in": "r²SCAN", "starting_structure": "a calculated one from the Alexandria database"}, "values": {"log_moment_slope_with_log_volume": 0.38, "hydrostatic_bulk_modulus_GPa": 224}, "ground_state": {"method": "r²SCAN", "program": "dft", "energy_above_hull_meV_per_atom": 59, "magnetic_order": "antiferromagnetic"}, "notes_on_the_results": {"notes": ["With 2% less and more volume (steps of 0.02 in ln V), and the shape and atoms relaxed, in the same magnetic order, the pressure changes by +4.72 and −4.25 GPa, which is a bulk modulus of 224 GPa. Each 1% of volume changes a by 0.34%, b by 0.29% and c by 0.37%.", "The integral of the spin density's size, which is 1.12 μB per atom, changes by −0.78% when squeezed and by +0.75% when stretched, so d ln m/d ln V is 0.38.", "The remaining notes are on the crystal's structure and ground state.", "The crystal lies 59 meV per atom above another structure of this formula, a measured one (COD 1523341) in space group Pm-3m."]}, "run_times": {"this_property": ["r²SCAN relaxation in a fixed cell, 8 runs (8 atoms, 810 k-points, spin-polarised, 1 step): 16 to 37 s each on 16 vCPUs (Intel Xeon), summing to 3.2 min."]}}